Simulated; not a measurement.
{"formula": "NO3Br", "space_group": "P2_12_12_1", "property": "spin–orbit splittings at the band edges", "method": {"name": "r²SCAN with spin–orbit coupling", "program": "dft", "known_error": "In our tests on 11 semiconductors with no atom heavier than tellurium, r²SCAN's split-off energies were typically 5% under the measured ones (in Carrier and Wei, arXiv:cond-mat/0403409), while its gaps are usually too narrow, and its spin splittings have had only one test against measurement (Sakano et al., arXiv:1205.3005)."}, "notes": ["The bands, and so the gap, were made self-consistent with spin–orbit coupling, with no atom moved.", "Coordinates of k are in the reciprocal axes of the conventional cell.", "The remaining notes are on the crystal's structure and ground state.", "The gap in r²SCAN+rVV10 is typically 20 to 30% too narrow, by our tests."], "structure": {"cell": {"a": 4.078, "b": 6.507, "c": 11.492}, "sites": [["N", "4a", 0.1722, 0.0131, 0.4719], ["Br", "4a", 0.2394, 0.0202, 0.2308], ["O", "4a", 0.0287, 0.0745, 0.5618], ["O", "4a", 0.0319, 0.0945, 0.3768], ["O", "4a", 0.0988, 0.1008, 0.9669]], "relaxed_in": "r²SCAN+rVV10", "starting_structure": "a calculated one from the Materials Project"}, "values": {"r²SCAN_gap_without_the_coupling_eV": 2.5, "r²SCAN_gap_with_the_coupling_eV": 2.44, "valence_top_at": "near k = (0, 0, 0.04)", "conduction_bottom_at": "near k = (0.17, 0, 0)", "valence_spin_splitting_meV": 6, "valence_spin_splitting_coefficient_α_eV_Å": 0.13, "conduction_spin_splitting_meV": 1}, "ground_state": {"method": "r²SCAN+rVV10", "program": "dft", "energy_above_hull_meV_per_atom": 40, "magnetic_order": "none"}, "notes_on_the_results": {"notes": ["Without the coupling, neither edge is a threefold level that lies clear of the other bands, so no split-off energy is given.", "Spins at the valence edge: the band's two branches lie 6.1 meV apart. The edge lies 0.023 Å⁻¹ from Γ, where time reversal makes them meet, and 1.6 meV higher than the band there. Near Γ they part by 2αk, with a linear coefficient α of 0.13 eV Å along [0 0 1] and next to nothing across it. The spins keep mostly to one axis, along [0 0 1]. Their component along it makes up 100% of their squared length, with each direction of k weighted by its splitting squared. Rashba's pattern makes up 0% of the spins' squared length, with the same weights.", "Spins at the conduction edge: the band's two branches lie within 1 meV of each other. The edge is a valley away from the k-points at which time reversal makes them meet, so it has no linear coefficient."]}, "run_times": {"this_property": ["r²SCAN single point, 2 runs (20 atoms): 15 s (30 k-points) and 32 s (120 k-points) on 4 vCPUs (AMD EPYC).", "r²SCAN single point with band energies (20 atoms, 30 k-points, bands at 73 k-points): 13 s on 16 vCPUs (AMD EPYC).", "r²SCAN single point with band energies (20 atoms, 30 k-points, bands at 11 k-points): 16 s on 4 vCPUs (AMD EPYC).", "r²SCAN+SOC single point with band energies (20 atoms, 30 k-points, with a search for the band edges over many further k-points): 61 s on 16 vCPUs (AMD EPYC).", "Together these used 24 vCPU-minutes."]}}